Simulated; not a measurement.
{"formula": "HgIn2ThBr6", "space_group": "P1", "property": "orbital make-up of the electronic states", "method": {"name": "r²SCAN+rVV10, with Löwdin's projections of the states", "program": "our DFT code", "known_error": "In our tests on 61 crystals, our DFT code and VASP agreed within 0.05 eV on a centre and 1 point on a share nine times in ten, but another choice of orbitals often changes a share by 10 to 60% of itself, and typically moves a centre by 0.1 eV, or by 0.3 for an early metal's d and 0.7 for a metal's p."}, "notes": ["Our DFT code projects the states on free atoms' orbitals, made orthogonal by Löwdin's method, and our own script averages over energy, so counts and shares are approximate.", "A shell's centre is the mean energy of the middle 80% of its filled states, over all its element's atoms, and its marks are the means around their 10% and 90% points. Its count includes its share of the bonds, so a formally empty shell has one too.", "Densities of states are of both spins, and are converged to about 5%, except beside narrow peaks and in dips. Those at the Fermi level are averaged over about 0.1 eV, so beside a steep edge they take in its tail.", "The rest of the states lies in shells that aren't named, such as most elements' outer s, or in no orbital, as between the atoms. Most metals' empty p shells aren't projected on, so their neighbours' counts and shares take in part of that weight.", "The d shell of Th is wide enough to take in part of the neighbours' states, so its weight in the filled states and at the Fermi level can be too high.", "The f shell of Th is empty in the free atom, so its count is mixed in from other states, and its weight in the filled states and at the Fermi level depends much on the projection."], "caution": "The crystal's structure or ground state is in some doubt; see the notes after the results.", "values": {"filled_shells": {"Hg 5d": {"electrons_per_atom": 9.9, "centre_eV": -7.03, "lower_mark_eV": -7.6, "upper_mark_eV": -6.6}, "In 5s": {"electrons_per_atom": 1.5, "centre_eV": -4.86, "lower_mark_eV": -7.5, "upper_mark_eV": -1.5}, "In 5p": {"electrons_per_atom": 1.4, "centre_eV": null, "lower_mark_eV": null, "upper_mark_eV": -0.9}, "Th 6d": {"electrons_per_atom": 2.1, "centre_eV": null, "lower_mark_eV": null, "upper_mark_eV": -3.2}, "Th 5f": {"electrons_per_atom": 0.6, "centre_eV": -3.24, "lower_mark_eV": -4.2, "upper_mark_eV": -2.6}, "Br 4p": {"electrons_per_atom": 5.3, "centre_eV": -3.68, "lower_mark_eV": -5.0, "upper_mark_eV": -2.7}}, "states_at_the_fermi_level_per_eV_per_atom": 0.025, "mean_states_per_eV_per_atom_in_ranges_from_the_fermi_level": {"−1.5 to 0 eV": 0.076, "−0.3 to 0 eV": 0.041, "0 to 0.3 eV": 0.053, "0 to 1.5 eV": 0.096}, "shares_at_the_fermi_level_percent": {"In 5s": 34, "In 5p": 33, "Br 4p": 10, "Th 6d": 2, "Th 5f": 2, "Hg 5d": 1, "the rest": 18}, "states_at_the_fermi_level_per_eV_per_atom_of_its_element": {"Hg 5d": 0.001, "In 5s": 0.043, "In 5p": 0.041, "Th 6d": 0.005, "Th 5f": 0.004, "Br 4p": 0.004}}, "structure": {"cell": {"a": 7.486, "b": 7.054, "c": 9.402, "alpha": 112.21, "beta": 122.93, "gamma": 100.81}, "sites": [["Hg", "1a", 0, 0, 0], ["In", "1a", 0.5994, 0.0077, 0.7136], ["In", "1a", 0.3248, 1.0038, 0.3417], ["Th", "1a", 1.2383, 0.4954, 0.7683], ["Br", "1a", 0.2972, 0.5427, 0.1079], ["Br", "1a", -0.0002, -0.0005, 0.524], ["Br", "1a", 0.2125, 0.4948, 0.4536], ["Br", "1a", 0.4905, -0.0011, -0.009], ["Br", "1a", 0.6997, 0.5062, -0.0391], ["Br", "1a", 0.7713, 0.4667, 0.5656]], "relaxed_in": "r²SCAN+rVV10", "starting_structure": "a calculated one from the Alexandria database"}, "ground_state": {"method": "r²SCAN+rVV10", "program": "our DFT code", "energy_above_hull_meV_per_atom": 49, "magnetic_order": "none"}, "notes_on_the_results": {"notes": ["Part of In 5p lies far down, among the s bands, which pull its lower mark down to −11.5 eV, and can pull its centre too, which comes out at −4.04 eV, so neither is given as a value.", "Part of Th 6d lies far down, among the s bands, which pull its lower mark down to −15.9 eV, and can pull its centre too, which comes out at −5.62 eV, so neither is given as a value.", "Energies are from the Fermi level, and states are counted down to −12 eV, or −17 for Hg 5d, In 5s, In 5p, Th 6d and Br 4p. A shell may have gaps between its marks, so its centre is a mean and needn't be a level. Weight in a distant band can pull a mark far out, and the centre too.", "Within 1.5 eV of the Fermi level the density of states, per eV and atom and averaged over about 0.1 eV, is highest (0.22) at the upper end of that range. Within 1.5 eV of the Fermi level it is lowest (0.020) at −0.05 eV.", "These states are calculated without spin–orbit coupling, which would split Br 4p, Hg 5d, In 5p, Th 5f and Th 6d.", "The remaining notes are on the crystal's structure and ground state.", "The crystal's relaxation moved far from the starting structure.", "The ground state's bands, in r²SCAN+rVV10, touch or overlap only slightly, and that functional can close a real gap."]}, "run_times": {"this_property": ["Our DFT code, r²SCAN+rVV10 single point with density of states (10 atoms, 100 k-points, 900-point k-mesh for the density of states): 3.4 min on 16 vCPUs (Intel Xeon)."]}}